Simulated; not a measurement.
{"formula": "Mn3RhTe8", "space_group": "R-3m", "property": "relaxed structure and formation energy", "method": {"name": "r²SCAN+rVV10", "program": "dft", "known_error": "On layered crystals in our tests, it missed measured formation enthalpies by 0.08 eV per atom and volumes by 1.9% on average. Its competing phases and elements may have used any of our builds. Put on one zero, their energies agreed within 0.13 meV per atom in nine of ten, but about one magnetic run in fifty ended in another state."}, "notes": ["A learned potential took the relaxation's first steps, and DFT finished it. No distortion of lower symmetry was looked for, except any that an order of spins or orbitals brings, so the crystal may be unstable against one.", "The values with spin–orbit coupling rest on a further run, with no atom moved and the spins started along c. All the others leave it out.", "The hull is built from a list of measured and predicted phases of these elements, in the same method. Most of those were relaxed by a learned potential and then loosely by DFT, which in a few left the potential's cell as it was.", "In our tests the cohesive energies of 22 transition metals missed by 0.4 eV per atom on average, and a compound carries its elements' errors in proportion.", "The states at the Fermi level are averaged over about 0.1 eV.", "A label such as Te1 counts that element's sites, in the structure's order.", "The formation energy is relative to antiferromagnetic δ-Mn (lower in r²SCAN+rVV10 than its usual form), fcc Rh and trigonal Te.", "Our list of phases has no other structure of this formula, so none was compared.", "r²SCAN+rVV10 can give a metal moments that are too large, or that the real one lacks, and can choose the wrong order."], "values": {"formation_energy_eV_per_atom": -0.392, "energy_above_hull_meV_per_atom": 36, "cohesive_energy_eV_per_atom": 3.41, "band_gap_eV": 0.0, "states_at_fermi_level_per_eV_per_atom": 0.38, "unenhanced_sommerfeld_coefficient_mJ_per_K2_per_mol_of_atoms": 0.9, "density_g_per_cm3": 6.7, "volume_Å3_per_atom": 26.61, "magnetic_order": "ferromagnetic", "kind_of_order_is_decided_in_this_method": true, "net_moment_μB_per_formula_unit": 8.78, "formation_energy_with_spin_orbit_eV_per_atom": -0.395, "band_gap_with_spin_orbit_eV": 0.0, "states_at_fermi_level_with_spin_orbit_per_eV_per_atom": 0.36, "dimensions_of_bonding": 2, "is_polar": false, "nearest_neighbours_Å": {"Rh–Te": 2.66, "Mn–Te": 2.69}, "neighbours": {"Mn": "6 Te at 2.69 Å [MnTe₆ octahedron]", "Rh": "6 Te at 2.66 Å [RhTe₆ octahedron]", "Te1": "3 Mn at 2.69 Å", "Te2": "1 Rh at 2.66 Å and 2 Mn at 2.69 Å"}, "shortest_distances_of_other_pairs_Å": {"Mn–Mn": 3.84, "Mn–Rh": 3.84}, "lowest_mixture_of_other_formulas": [{"formula": "MnTe2", "space_group": "P-3m1", "share_of_atoms": 0.583, "formation_energy_eV_per_atom": -0.41, "structure_is_by_analogy": true}, {"formula": "Rh3Te8", "space_group": "R-3", "share_of_atoms": 0.306, "formation_energy_eV_per_atom": -0.411, "structure_is_from": "the Materials Project"}, {"formula": "MnTe", "space_group": "P4/nmm", "share_of_atoms": 0.111, "formation_energy_eV_per_atom": -0.568, "structure_is_from": "our own calculations"}], "energy_above_that_mixture_meV_per_atom": 36}, "structure": {"cell": {"a": 7.676, "c": 18.774}, "sites": [["Mn", "9d", 0.5, 0, 0.5], ["Rh", "3b", 0, 0, 0.5], ["Te", "6c", 0, 0, 0.2482], ["Te", "18h", 0.1643, 0.8357, 0.5805]], "relaxed_in": "r²SCAN+rVV10", "before_relaxation": {"source": "a calculated one from the Alexandria database", "space_group": "R-3m", "cell": {"a": 7.664, "c": 19.166}, "sites": [["Mn", "9d", 0.5, 0, 0.5], ["Rh", "3b", 0, 0, 0.5], ["Te", "6c", 0, 0, 0.2462], ["Te", "18h", 0.166, 0.834, 0.5792]]}}, "notes_on_the_results": {"notes": ["Through its 6 Te, Mn shares edges with 4 Mn and 2 Rh. Through its 6 Te, Rh shares edges with 6 Mn.", "The strongest bonds, judged by their lengths, form layers, and the shortest contact between those is Te–Te at 3.89 Å.", "The MnTe₂ in the mixture lies 5 meV per atom below a measured form, which is in space group Pa-3 (COD 1011352).", "The MnTe in the mixture lies 12 meV per atom below its usual form, which is in space group P6_3/mmc (COD 1537607)."]}, "run_times": {"relaxation_and_ground_state": ["The learned potential PET-OMat, first guess at the structure, which DFT may not use (12 atoms): 8 s on 4 vCPUs (AMD EPYC).", "r²SCAN+rVV10 single point (12 atoms, 3×3×3 k-mesh, spin-polarised): 12 s on 4 vCPUs (AMD EPYC).", "r²SCAN+rVV10 single point, 11 runs (spin-polarised, light settings): from 6 s (12 atoms, 5×5×5 k-mesh) to 74 s (48 atoms, 64 k-points) on 16 vCPUs (AMD EPYC), summing to 5.6 min.", "r²SCAN+rVV10 relaxation, 6 runs (spin-polarised): from 13 s (12 atoms, 5×5×5 k-mesh, 2 steps) to 58 s (24 atoms, 200 k-points, 5 steps) on 16 vCPUs (AMD EPYC), summing to 2.9 min.", "r²SCAN+rVV10 single point with band energies (12 atoms, 400 k-points, bands at 101 k-points, spin-polarised): 34 s on 16 vCPUs (AMD EPYC).", "r²SCAN+rVV10 single point with density of states (12 atoms, 4×4×4 k-mesh, 8×8×8 k-mesh for the density of states, spin-polarised): 19 s on 16 vCPUs (AMD EPYC).", "r²SCAN+rVV10+SOC single point with density of states (12 atoms, 4×4×4 k-mesh, 8×8×8 k-mesh for the density of states): 45 s on 16 vCPUs (AMD EPYC).", "Together these used 2.7 vCPU-hours."]}}